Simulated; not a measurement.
{"material": "amorphous SiO₂/largely crystalline HfO₂ with an oxide layer of Mo, at 10.9×10¹⁴ cations/cm²", "family": "thinner and thicker dipole layers between amorphous silica and largely crystalline hafnia", "design": {"dopant": "Mo", "codopant": null, "share": 50, "cations": 12}, "added_cations_1e14_per_cm2": {"Mo": 10.88}, "method": "Learned potentials made this structure. NEP89 quenched the two films, and PET-MAD relaxed them, and then, with every mass set to 25 u, melted the middle of the stack at 5000 K, held it at 3200 K for 4.5 ps, cooled it to 1400 K in 9 ps and then to 100 K, and relaxed it. r²SCAN at 500 eV (PAW, Γ point, dipole correction) then relaxed it for up to 12 steps, towards 0.12 eV/Å. Atoms tagged 0 stayed where the potentials put them, and those tagged 2 moved as one body. The undoped stacks' and crystalline oxides' values were calculated beforehand in the DFT code, with the same PAW files. A threshold shift is the vacuum step of a blank, which is the same stack with a layer of HfO₂, less this stack's. The blank's layer has as many cations as this one. What HSE06 adds to the blank is taken from a blank with eight. No cell was tested for whether bonds still join the silica to the hafnia.", "check_against_measurements": "At this dose the method failed its check. With La, Al and Y, mean shifts from the blank were 0.37 V off, where predicting no shift gives 0.29, though the three came out in the measured order. From the stack with no layer, which wasn't the check's zero, they were 0.20 V off. The measured values were interpolated or scaled from other doses, and the other elements and quantities are unchecked at this one. No measured shift was compared for Mo.", "limits": "There is no silicon channel, gate metal or fixed charge, and the layer was put at the interface by hand. The potentials have no explicit long-range electrostatics. PET-MAD's energies favour large dipoles more than r²SCAN's do, so it probably exaggerates differences between layers. The slab's free faces can set its gap. The melt's height is fixed by an assumed volume for each oxide, which the added thickness mostly repeats.", "note": "This is one small glass. Its step scatters from glass to glass by 0.6 to 1.2 V, depending on the layer, so only the mean of many is a prediction. A state's shares are as the DFT code divides it among the atoms, and another division would give other shares.", "zero_of_the_shifts": "The blank only adds HfO₂ to HfO₂, which should shift nothing, yet its vacuum step lies 0.41 ± 0.05 V from that of the stack with no layer, for an unknown cause. So the zero of these shifts is unsure by about that much, and those from the blank were mostly more negative than the measured ones.", "threshold_shift_of_all_cells_V": {"mean": -0.455, "standard_error": 0.092, "cells": 126, "mean_from_the_stack_with_no_layer": -0.041}, "r2SCAN": {"vacuum_step_hafnia_less_silica_eV": -0.554, "slab_gap_eV": 1.636, "highest_filled_state_shares": {"Si": 0.0, "O": 0.94, "Hf": 0.05, "Mo": 0.0}, "lowest_empty_state_shares": {"Si": 0.02, "O": 0.36, "Hf": 0.0, "Mo": 0.62}, "threshold_shift_V": -0.9, "largest_force_left_eV_per_angstrom": 0.098, "dopants": {"Mo": {"effective_coordination_number": 4.13, "oxygen_bond_angstrom": 1.804, "share_of_its_oxygens_on_Si": 0.2, "share_of_its_oxygens_on_Hf": 0.4}}, "Si_O_Si_bridges": 43, "oxygens_on_one_Si": 10, "O_O_bonds": 0}, "structure_from_the_learned_potentials": {"cell_angstrom": [10.5, 10.5, 33.0], "elements": "Si O O O O Si O Si O O O O O O O O Si O O O O Si Si O Si Si Si Si O O O O O O O O O Si O O O Si Si O O O Si O Si Si Si Si O O Si O O O O O O O Si Si O O Si Si O Si O O O O O O O Hf O O O O O O Hf Hf Hf Hf Hf Hf Hf O O Hf Hf Hf Hf Hf Hf Hf Hf Hf Hf O O O O O Hf O O O Hf O O Hf O O O O O O O O O O O O O Hf O O Hf O O O O O Hf O O O O O O Mo Mo O O O Mo O O O O Mo O Mo O O O O O O O O Mo O O O O O O O O Mo O O Mo O Mo Mo O O O O O Mo O O Mo O", "tags": "000001100110010111111111100010001000000110111110011101001001010011111110221112121112121112222121111112212212211121221112221222122211222211122112111111111111111111111111111111111111111111111111", "positions_angstrom": [[9.438, 1.567, 7.389], [3.667, 6.087, 7.549], [10.252, 8.343, 5.769], [7.912, 2.169, 7.542], [0.241, 3.894, 8.67], [0.978, 6.917, 11.294], [4.335, 4.062, 13.695], [0.986, 3.529, 7.297], [6.335, 0.138, 7.304], [6.602, 4.805, 11.026], [7.122, 10.311, 10.758], [3.45, 8.221, 9.072], [4.907, 9.695, 5.412], [1.272, 2.217, 10.761], [9.073, 8.654, 8.268], [7.173, 2.3, 11.504], [5.259, 5.652, 10.92], [8.13, 8.74, 15.232], [0.64, 5.425, 10.8], [3.424, 9.392, 12.559], [4.912, 2.64, 16.034], [5.979, 7.272, 13.486], [7.878, 4.94, 14.468], [2.554, 7.14, 11.626], [10.042, 4.881, 9.723], [6.342, 1.71, 7.659], [2.511, 9.424, 8.482], [1.383, 8.343, 5.972], [8.303, 8.003, 10.712], [2.467, 2.821, 7.42], [5.47, 8.047, 7.352], [5.261, 2.635, 6.843], [9.286, 5.23, 15.278], [9.355, 0.16, 6.609], [1.267, 4.969, 6.623], [10.402, 2.577, 6.533], [9.43, 6.233, 9.009], [3.481, 10.419, 5.824], [10.253, 1.352, 8.783], [1.937, 10.447, 9.556], [5.335, 6.504, 9.561], [2.72, 5.62, 6.302], [3.947, 0.45, 12.725], [8.982, 4.001, 10.562], [5.962, 1.751, 9.249], [7.15, 6.293, 14.016], [1.394, 2.284, 12.384], [7.583, 8.795, 6.024], [6.082, 9.27, 6.488], [6.278, 1.194, 10.74], [7.725, 9.152, 11.716], [9.392, 7.757, 9.544], [2.229, 6.995, 5.538], [10.323, 0.042, 10.952], [9.071, 9.065, 6.68], [2.196, 9.582, 5.254], [3.884, 4.754, 11.047], [1.453, 8.596, 7.578], [3.56, 4.339, 5.636], [6.57, 8.499, 12.621], [3.37, 10.364, 7.464], [0.371, 7.961, 10.21], [4.518, 7.212, 8.361], [3.714, 2.834, 6.323], [8.168, 4.105, 13.11], [5.075, 6.422, 12.364], [10.223, 0.034, 12.557], [7.738, 3.799, 11.577], [0.038, 1.591, 13.007], [0.719, 0.919, 9.963], [4.871, 0.903, 11.492], [3.457, 1.497, 5.393], [0.28, 9.774, 25.72], [3.784, 2.0, 25.928], [10.336, 6.03, 18.113], [5.038, 9.85, 20.178], [3.811, 1.086, 22.205], [7.283, 0.528, 27.309], [1.905, 0.644, 23.716], [7.278, 9.773, 25.722], [1.951, 5.886, 23.667], [7.277, 0.964, 22.146], [2.133, 3.359, 24.042], [5.53, 6.934, 27.74], [7.362, 4.908, 23.627], [3.782, 0.526, 27.307], [9.036, 2.15, 22.242], [5.575, 2.063, 22.512], [3.722, 10.126, 23.626], [2.031, 8.365, 26.204], [9.031, 3.118, 26.224], [9.029, 4.492, 27.693], [2.032, 1.678, 27.744], [0.198, 9.961, 23.578], [5.531, 8.364, 26.204], [8.698, 1.557, 18.333], [2.037, 2.194, 22.276], [7.173, 3.909, 19.946], [7.364, 9.968, 23.581], [3.795, 4.816, 23.66], [0.177, 4.775, 23.622], [7.28, 5.784, 27.319], [3.78, 5.785, 27.318], [5.563, 8.547, 24.152], [9.03, 6.933, 27.739], [5.529, 9.739, 27.671], [3.761, 3.605, 22.054], [2.029, 4.492, 27.693], [5.532, 3.116, 26.225], [5.616, 2.148, 20.382], [4.276, 8.154, 17.393], [8.788, 0.77, 16.499], [0.28, 5.784, 27.317], [8.636, 2.421, 20.194], [3.779, 4.524, 25.739], [0.282, 0.528, 27.307], [9.121, 0.715, 23.721], [2.498, 8.472, 14.994], [5.56, 6.009, 24.068], [0.28, 4.526, 25.738], [5.53, 4.492, 27.693], [7.281, 4.526, 25.738], [2.008, 8.57, 24.078], [0.281, 2.002, 25.929], [9.034, 9.737, 27.672], [2.03, 6.934, 27.738], [0.781, 8.911, 21.896], [3.781, 7.248, 25.922], [0.28, 7.247, 25.921], [9.031, 8.363, 26.204], [3.977, 6.326, 22.179], [5.554, 0.571, 23.93], [2.033, 3.116, 26.224], [9.032, 1.676, 27.746], [7.28, 7.247, 25.921], [7.283, 2.002, 25.93], [10.178, 0.354, 19.034], [8.827, 5.183, 20.087], [2.17, 7.441, 22.392], [5.534, 1.677, 27.746], [2.032, 9.739, 27.673], [5.496, 3.421, 24.055], [9.02, 8.74, 24.05], [3.776, 9.773, 25.719], [2.795, 6.271, 13.964], [2.106, 8.285, 13.311], [3.672, 4.038, 19.967], [9.536, 3.369, 17.572], [6.707, 5.206, 18.185], [3.852, 8.675, 22.233], [3.222, 4.952, 12.831], [9.071, 5.879, 23.564], [7.294, 0.146, 18.827], [5.367, 4.69, 20.389], [4.32, 3.809, 18.21], [5.8, 4.219, 17.057], [0.269, 3.394, 22.168], [0.719, 9.887, 20.152], [0.53, 6.304, 21.46], [1.719, 3.829, 12.819], [7.376, 0.703, 14.078], [0.947, 9.719, 13.278], [8.845, 7.801, 20.416], [4.459, 0.876, 17.979], [1.252, 4.193, 16.289], [2.293, 10.379, 19.891], [5.555, 7.398, 22.621], [4.689, 0.59, 14.136], [6.898, 2.764, 18.161], [4.835, 5.552, 16.296], [5.863, 10.2, 16.269], [4.993, 7.715, 14.643], [8.973, 3.373, 24.052], [6.773, 6.255, 22.007], [2.689, 5.414, 19.906], [3.761, 7.17, 16.136], [7.3, 3.565, 22.066], [0.495, 7.299, 12.824], [7.565, 10.319, 15.518], [2.659, 1.406, 12.813], [4.417, 0.945, 15.971], [5.63, 0.636, 19.299], [6.62, 8.745, 22.031], [2.287, 6.539, 16.692], [2.749, 0.725, 16.001], [0.686, 8.209, 19.45], [0.239, 0.825, 21.683], [10.267, 4.77, 16.805], [2.488, 2.677, 20.222], [7.003, 4.141, 15.588], [9.945, 6.596, 20.026], [8.877, 9.696, 12.726]]}, "structure_after_r2SCAN": {"cell_angstrom": [10.5, 10.5, 33.0], "elements": "Si O O O O Si O Si O O O O O O O O Si O O O O Si Si O Si Si Si Si O O O O O O O O O Si O O O Si Si O O O Si O Si Si Si Si O O Si O O O O O O O Si Si O O Si Si O Si O O O O O O O Hf O O O O O O Hf Hf Hf Hf Hf Hf Hf O O Hf Hf Hf Hf Hf Hf Hf Hf Hf Hf O O O O O Hf O O O Hf O O Hf O O O O O O O O O O O O O Hf O O Hf O O O O O Hf O O O O O O Mo Mo O O O Mo O O O O Mo O Mo O O O O O O O O Mo O O O O O O O O Mo O O Mo O Mo Mo O O O O O Mo O O Mo O", "tags": "000001100110010111111111100010001000000110111110011101001001010011111110221112121112121112222121111112212212211121221112221222122211222211122112111111111111111111111111111111111111111111111111", "positions_angstrom": [[9.438, 1.567, 7.389], [3.667, 6.087, 7.549], [10.252, 8.343, 5.769], [7.912, 2.169, 7.542], [0.241, 3.894, 8.67], [1.042, 6.975, 11.246], [4.33, 4.129, 13.7], [0.986, 3.529, 7.297], [6.335, 0.138, 7.304], [6.638, 4.832, 11.036], [7.171, 10.336, 10.756], [3.45, 8.221, 9.072], [4.907, 9.695, 5.412], [1.268, 2.251, 10.742], [9.073, 8.654, 8.268], [7.252, 2.334, 11.47], [5.291, 5.676, 10.928], [8.082, 8.882, 15.286], [0.738, 5.478, 10.741], [3.45, 9.458, 12.518], [4.765, 2.776, 16.043], [5.996, 7.319, 13.496], [7.833, 4.973, 14.547], [2.61, 7.211, 11.592], [10.085, 4.905, 9.737], [6.342, 1.71, 7.659], [2.511, 9.424, 8.482], [1.383, 8.343, 5.972], [8.374, 8.035, 10.74], [2.467, 2.821, 7.42], [5.47, 8.047, 7.352], [5.261, 2.635, 6.843], [9.26, 5.262, 15.327], [9.355, 0.16, 6.609], [1.267, 4.969, 6.623], [10.402, 2.577, 6.533], [9.43, 6.233, 9.009], [3.481, 10.419, 5.824], [10.253, 1.352, 8.783], [1.943, 10.461, 9.548], [5.355, 6.516, 9.556], [2.72, 5.62, 6.302], [3.984, 0.512, 12.741], [9.059, 4.077, 10.665], [5.975, 1.751, 9.251], [7.151, 6.345, 14.058], [1.412, 2.332, 12.362], [7.583, 8.795, 6.024], [6.082, 9.27, 6.488], [6.333, 1.224, 10.747], [7.772, 9.187, 11.73], [9.422, 7.763, 9.54], [2.229, 6.995, 5.538], [10.353, 0.059, 10.969], [9.071, 9.065, 6.68], [2.196, 9.582, 5.254], [3.92, 4.783, 11.049], [1.453, 8.596, 7.578], [3.56, 4.339, 5.636], [6.612, 8.529, 12.622], [3.37, 10.364, 7.464], [0.421, 7.99, 10.145], [4.518, 7.212, 8.361], [3.714, 2.834, 6.323], [8.112, 4.126, 13.184], [5.109, 6.461, 12.361], [10.249, 0.081, 12.572], [7.774, 3.842, 11.626], [0.066, 1.639, 13.006], [0.73, 0.936, 9.962], [4.944, 0.957, 11.533], [3.457, 1.497, 5.393], [0.102, 9.882, 25.82], [3.607, 2.108, 26.028], [10.149, 6.221, 18.174], [4.856, 9.904, 20.178], [3.63, 1.193, 22.307], [7.105, 0.636, 27.409], [1.722, 0.76, 23.815], [7.101, 9.882, 25.822], [1.757, 5.991, 23.741], [7.102, 1.087, 22.247], [1.965, 3.469, 24.133], [5.353, 7.043, 27.84], [7.188, 5.027, 23.725], [3.605, 0.634, 27.408], [8.859, 2.269, 22.336], [5.394, 2.17, 22.602], [3.548, 10.234, 23.727], [1.853, 8.473, 26.305], [8.854, 3.226, 26.324], [8.852, 4.6, 27.794], [1.855, 1.786, 27.844], [0.023, 10.066, 23.68], [5.354, 8.473, 26.304], [8.545, 1.693, 18.433], [1.856, 2.295, 22.377], [7.035, 4.07, 20.044], [7.19, 10.083, 23.68], [3.619, 4.925, 23.753], [0.003, 4.864, 23.744], [7.103, 5.893, 27.419], [3.603, 5.893, 27.418], [5.38, 8.652, 24.25], [8.853, 7.042, 27.84], [5.352, 9.847, 27.772], [3.593, 3.72, 22.13], [1.851, 4.6, 27.793], [5.355, 3.225, 26.325], [5.404, 2.218, 20.45], [4.276, 8.253, 17.392], [8.665, 0.934, 16.584], [0.103, 5.892, 27.418], [8.454, 2.555, 20.282], [3.602, 4.633, 25.839], [0.104, 0.636, 27.408], [8.96, 0.83, 23.798], [2.526, 8.553, 14.967], [5.386, 6.138, 24.175], [0.102, 4.634, 25.838], [5.353, 4.601, 27.793], [7.104, 4.635, 25.838], [1.834, 8.679, 24.173], [0.104, 2.111, 26.029], [8.856, 9.845, 27.773], [1.852, 7.042, 27.838], [0.639, 9.049, 21.974], [3.604, 7.356, 26.023], [0.103, 7.356, 26.021], [8.854, 8.472, 26.305], [3.796, 6.43, 22.278], [5.377, 0.689, 24.02], [1.856, 3.225, 26.324], [8.855, 1.785, 27.846], [7.103, 7.356, 26.022], [7.106, 2.111, 26.03], [10.012, 0.5, 19.138], [8.652, 5.347, 20.158], [2.006, 7.556, 22.495], [5.356, 1.785, 27.847], [1.855, 9.848, 27.773], [5.32, 3.538, 24.14], [8.844, 8.857, 24.142], [3.599, 9.881, 25.82], [2.77, 6.335, 13.923], [2.152, 8.354, 13.281], [3.516, 4.126, 20.033], [9.372, 3.529, 17.708], [6.531, 5.356, 18.279], [3.676, 8.794, 22.322], [3.227, 5.005, 12.814], [8.908, 5.98, 23.645], [7.122, 0.287, 18.911], [5.197, 4.783, 20.47], [4.202, 3.92, 18.26], [5.69, 4.316, 17.149], [0.096, 3.51, 22.267], [0.567, 10.029, 20.243], [0.394, 6.465, 21.469], [1.727, 3.878, 12.794], [7.365, 0.805, 14.086], [0.974, 9.769, 13.293], [8.679, 7.975, 20.538], [4.312, 0.974, 17.979], [1.194, 4.34, 16.582], [2.135, 10.527, 19.96], [5.383, 7.508, 22.716], [4.664, 0.658, 14.175], [6.742, 2.904, 18.235], [4.761, 5.64, 16.3], [5.809, 10.368, 16.306], [4.979, 7.788, 14.615], [8.784, 3.482, 24.143], [6.597, 6.362, 22.102], [2.553, 5.502, 19.928], [3.744, 7.27, 16.142], [7.122, 3.691, 22.144], [0.54, 7.369, 12.757], [7.502, 10.46, 15.555], [2.688, 1.459, 12.756], [4.313, 1.08, 16.001], [5.442, 0.728, 19.355], [6.43, 8.876, 22.14], [2.238, 6.707, 16.679], [2.644, 0.874, 15.936], [0.499, 8.373, 19.504], [0.077, 0.947, 21.762], [10.156, 4.897, 16.934], [2.316, 2.791, 20.315], [6.937, 4.225, 15.676], [9.766, 6.775, 20.098], [8.898, 9.757, 12.758]]}, "run_times": ["melt and quench of 2 cells with the learned potential PET-MAD, 64 runs (192 atoms): 2,609 to 7,186 s each on 4 vCPUs (AMD EPYC, Intel Xeon).", "r²SCAN relaxation, 127 runs (192 atoms): 134 to 1,825 s each on 16 vCPUs (AMD EPYC, Intel Xeon).", "HSE06 single point, 4 runs (192 atoms): 673 to 874 s each on 16 vCPUs (AMD EPYC)."]}